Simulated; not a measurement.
{"fragment": "MoH(NH2)Cp2", "formula": "MoC10H13N", "abbreviations": {"Cp": "cyclopentadienyl, C5H5"}, "face": "β-Mo₂N(001)", "about": "Part of a network of reactions for the thermal atomic layer deposition of Mo2N on itself. The slab was cut from the crystal at rev-vdW-DF2's lattice (a = 4.244, c = 7.987 Å), and is 10.3 Å thick, with its lowest 67% of atoms held and Mo and N outermost. In rev-vdW-DF2 it had the lowest surface energy of 12 endings with the film's own formula, of 8 low-index faces that aren't polar, each in its smallest cell. In rev-vdW-DF2's tests of this slab with Cl, CO and an adatom, a finer k-mesh than the energies' moved an energy of adsorption by up to 0.03 eV (1.3%), a wider cell (where the site was the same) by 0.01 eV (0.4%), and more held layers by 0.01 eV (0.6%), where the percentages are of those energies' mean size. In rev-vdW-DF2 3.5% of the bulk crystal's phonon modes are imaginary, down to 125i cm⁻¹, so it may distort, though this slab didn't. By that functional's static energies this ending would take up more N wherever the film is stable, so a lone fragment here binds to a face that would probably be partly covered. Vibrations are taken on a rigid slab, so by the reduced mass the stretch of a bond to one of its N, other than H's, can be a quarter or more too low. The film is taken to be this form of the crystal, though it may grow in another, or be amorphous.", "method": "Plane-wave PAW DFT. rev-vdW-DF2 made the structures and vibrations, from starts that learned potentials proposed, and r²SCAN+rVV10, optB88-vdW and RPBE are single points on those structures. optB88-vdW is close kin to rev-vdW-DF2, so their agreement shows little, and RPBE has no dispersion, so it binds large fragments too weakly. A star marks what is adsorbed. Each fragment is alone in its cell on a clean face, where a film that grows is crowded and rough. Energies are electronic, with no zero-point energy unless they say so. The slab is Mo108N54, with its lowest 108 atoms held, in a cell of 1.62 nm² by 27.5 Å, with a dipole correction. Its k-mesh is 2×2 shifted for structures and 2×2 shifted for energies, which are extrapolated from a Gaussian smearing of 0.2 eV. Each energy had a search for lower electronic states. rev-vdW-DF2's also tested for a magnet, and the other methods have spin only where it found one. Free molecules and solids were relaxed in rev-vdW-DF2 too, in cells and meshes of their own, and each method has one cutoff for them and the slab. Atoms count as bonded within 1.22 times the sum of their covalent radii plus 0.1 Å, and hollows of different stacking aren't told apart. Wavenumbers are with the slab held still, so by the reduced mass the stretch of a bond to one of its atoms is too low, by up to about half where that atom is much the lighter.", "search": "The learned potential PET-MAD relaxed 112 starts, which were made by docking it at random sites. It then tried 96 changes to the lowest. Another learned potential relaxed 144 more starts. DFT relaxed 3 of the proposed structures.", "known_errors": ["Against 9 binding energies of H, O and small molecules on Ru, Rh and Ir, derived from measurements, the mean absolute error was 0.33 eV (29% of the mean size) in rev-vdW-DF2, 0.49 (43%) in r²SCAN+rVV10, 0.33 (29%) in optB88-vdW and 0.29 (25%) in RPBE. In rev-vdW-DF2, all of them were too strong. RPBE's error is mostly that of NH₃ and two alkanes, which it binds too weakly or not at all. In rev-vdW-DF2, 7 differences between them of over 0.2 eV (0.61 on average) were 25% off, and 100% had the right sign. So rev-vdW-DF2 missed our pass mark (0.2 eV and 25%, with differences under 50% off and 85% right in sign). Trends between faces are barely tested. No measured case had a halogen, a precursor or a large ligand, or was on Mo or a compound.", "In all 26 whole reactions that were checked against tabulated enthalpies (of metal halides, carbonyls and RuO₄), all four methods put the way from the gaseous precursor to the film too far uphill, by a mean 1.6 to 1.9 eV a molecule (47% to 57% of the mean size). Their spread doesn't show this error, and how it's shared among the steps is unknown.", "A random 75 early fragments were searched again, about three times as hard and from another seed. In rev-vdW-DF2 that found a state over 0.1 eV lower (3% of a mean formation energy) in 6 of them, by at most 0.8 eV. The larger ones among them had had about 50 to 65 starts on PET-MAD, where later ones have 112."], "first_starts_that_became_something_else_on_PET-MAD": {"MoH(cyclo[CCHCHCHCH])(NH2)(Cp)* + H*": 6, "Mo(NH2)Cp2* + H*": 5, "MoH(NH2)(Cp)* + (Cp)*": 2, "Mo(CpH)(NH2)(Cp)*": 1, "others": 1}, "formation_energy_eV": {"reaction": "Mo(solid) + 10 CH4(g) + NH3(g) → MoH(NH2)Cp2* + 15 H2(g)", "rev-vdW-DF2": 7.6, "r²SCAN+rVV10": 8.66, "optB88-vdW": 7.61, "RPBE": 11.95, "range": "4.35 eV, 49% of their mean size (1.06 eV without RPBE)", "signs": "agree"}, "in_rev-vdW-DF2": {"bonded": "Mo to 4 Mo; C to 1 Mo (×2); C to 2 Mo (×2); H to 1 Mo (×2); N to 1 Mo", "bonds_to_the_slab_Å": {"Mo1–Mo(s)": [2.87, 3.0, 3.05, 3.08], "C12–Mo(s)": [2.35], "C14–Mo(s)": [2.32, 2.43], "C16–Mo(s)": [2.32, 2.45], "H17–Mo(s)": [2.17], "C18–Mo(s)": [2.4], "H22–Mo(s)": [1.86], "N23–Mo(s)": [2.12]}, "own_bonds_Å": {"Mo1–C2": 2.29, "Mo1–C4": 2.33, "C2–C4": 1.43, "Mo1–C6": 2.32, "C4–C6": 1.43, "Mo1–C8": 2.28, "C6–C8": 1.43, "Mo1–C10": 2.26, "C2–C10": 1.44, "C8–C10": 1.44, "Mo1–C12": 2.6, "C12–C14": 1.51, "C14–C16": 1.48, "C16–C18": 1.47, "C12–C20": 1.44, "C18–C20": 1.4, "Mo1–H22": 1.83, "Mo1–N23": 2.17}, "bader_charge_e": -1.15, "bader_charges_e": {"Mo1": 1.02, "C2": -0.12, "C4": -0.18, "C6": -0.1, "C8": -0.13, "C10": -0.14, "C12": -0.28, "C14": -0.28, "C16": -0.27, "C18": -0.17, "C20": -0.01, "N23": -1.14}, "work_function_eV": {"clean": 4.16, "with_it": 3.52}, "d_band_centre_of_the_bonded_atoms_when_clean_eV": -0.3, "largest_move_of_a_slab_atom_Å": 0.15, "wavenumbers_cm-1": "55 78 86 99 131 148 156 164 210 238 248 277 306 327 345 369 450 474 520 532 561 565 619 692 699 705 751 767 770 780 787 791 810 819 824 830 859 864 877 888 911 959 970 988 995 1012 1037 1042 1056 1093 1150 1185 1230 1231 1235 1330 1334 1356 1383 1399 1400 1429 1502 2570 2667 2782 2989 3095 3117 3119 3131 3140 3147 3331 3429", "poses_and_their_eV_above_it_on_the_structures_mesh": [["Mo to 4 Mo; C to 1 Mo (×2); C to 2 Mo (×2); H to 1 Mo (×2); N to 1 Mo", 0.0], ["Mo to 4 Mo; C to 1 Mo (×4); C to 2 Mo; H to 1 Mo; N to 1 Mo", 0.06]], "structure_Å": "Mo1 0.00 0.00 1.90; C2 0.73 1.68 3.27; H3 1.74 2.09 3.20; C4 -0.39 2.20 2.57; H5 -0.41 3.14 2.00; C6 -1.52 1.41 2.94; H7 -2.53 1.54 2.56; C8 -1.10 0.40 3.86; H9 -1.74 -0.33 4.34; C10 0.31 0.56 4.07; H11 0.93 -0.02 4.74; C12 -0.10 -2.58 2.16; H13 0.45 -1.94 2.88; C14 0.59 -3.76 1.52; H15 1.66 -3.96 1.84; C16 -0.37 -4.89 1.51; H17 -0.04 -5.91 1.88; C18 -1.61 -4.38 2.12; H19 -2.44 -5.01 2.44; C20 -1.40 -3.07 2.53; H21 -2.14 -2.46 3.05; H22 -1.73 -0.44 1.48; N23 2.15 -0.28 1.82; H24 2.70 0.43 2.30; H25 2.53 -1.19 2.11; Mo(s) -2.01 -0.11 -0.32; Mo(s) 2.17 -0.08 -0.29; Mo(s) 0.09 -2.24 -0.16; Mo(s) 0.05 1.94 -0.21; Mo(s) 2.10 -4.30 -0.31; Mo(s) -1.99 -4.34 -0.25; Mo(s) 0.03 -6.36 -0.24"}, "doubts": ["Some of these results are doubtful; see the notes after them."], "notes_on_the_results": {"doubts": ["It has a ring that lies on the slab, and holds its Mo by only one carbon, so it's well on the way to splitting.", "In DFT 1 of its 3 starts didn't stay whole, and the lowest of those became MoH(NH2)(Cp)* + (Cp)*, so this minimum may be a high and short-lived one, whose energy is no guide to how strongly the face binds it."]}, "run_times": ["a search for a fragment's poses with the learned potential PET-MAD (187 atoms): 1,698 s on 16 vCPUs (AMD EPYC).", "relaxations with a learned potential, and not DFT (187 atoms): 41 s on one shared H100.", "rev-vdW-DF2 relaxation of a slab, 4 runs (162 to 187 atoms): 446 to 1,919 s each on 16 vCPUs (AMD EPYC, Intel Xeon).", "rev-vdW-DF2 single point on a slab, with a search for lower electronic states, 4 runs (162 to 187 atoms): 73 to 807 s each on 16 vCPUs (AMD EPYC, Intel Xeon).", "r²SCAN+rVV10 single point on a slab, with a search for lower electronic states, 2 runs (162 to 187 atoms): 229 to 274 s each on 16 vCPUs (AMD EPYC).", "optB88-vdW single point on a slab, with a search for lower electronic states, 2 runs (162 to 187 atoms): 88 to 233 s each on 16 vCPUs (Intel Xeon).", "RPBE single point on a slab, with a search for lower electronic states, 2 runs (162 to 187 atoms): 68 to 124 s each on 16 vCPUs (AMD EPYC, Intel Xeon).", "rev-vdW-DF2 force constants of an adsorbate by finite differences in the DFT code, 5 runs (187 atoms): 1,073 to 3,558 s each on 16 vCPUs (AMD EPYC, Intel Xeon)."]}